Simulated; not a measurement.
{"formula": "GaAlP2", "space_group": "P-4m2", "property": "point defect", "of": {"defect": "interstitial Al"}, "method": {"name": "HSE06 supercell at one k-point, with the atoms held where r²SCAN left them after a search in PBEsol, and corrected for its size", "program": "VASP 6.6.1, with our DFT code for the band gap and the permittivities, and pydefect 0.10.1 for the correction", "known_error": "This sort of defect wasn't checked systematically, but donors' levels deeper than 0.1 eV were 0.3 eV from measured ones on average, and anion vacancies' 0.5 eV."}, "notes": ["Charges from +3 to +1 were calculated, in a supercell of 48 atoms whose images lie 10.2 Å apart. There, at one mean-value k-point, away from Γ, VASP relaxed seven defect structures with PBEsol, and then, with r²SCAN, the best at each charge that the defect held. A relaxation stops, often at its first step in the second functional, once it is predicted to gain under 4 meV more in the first or 8 meV in the second, and that gain is counted. One that runs out of steps may have up to 50 meV left. The size correction (after Kumagai and Oba) uses a static permittivity of 10.4 to 10.5 by axis.", "Each charge's spin was chosen in PBEsol, at a k-point that splits degenerate levels, so a higher one may be the true one. Only its likeliest places were calculated, so a lower one may have been missed. Only the nearest neighbours are listed, so longer bonds may be left out.", "A shallow level's depth isn't the hybrid's own, since the model takes its mass and permittivity from the study in r²SCAN.", "The remaining notes are on the crystal's structure and ground state.", "The gap in r²SCAN is typically 20 to 30% too narrow, by our tests."], "caution": "Some of these results are doubtful; see the notes after them.", "structure": {"cell": {"a": 3.867, "c": 5.464}, "sites": [["Ga", "1a", 0, 0, 0], ["Al", "1c", 0.5, 0.5, 0.5], ["P", "2g", 0, 0.5, 0.2501]], "relaxed_in": "r²SCAN", "starting_structure": "a calculated one from the Materials Project"}, "values": {"host_band_gap_eV": 2.29, "stable_charges": [3, 2, 1, 0], "further_charges_may_be_stable": true, "transition_levels": [{"charges": "+3/+2", "above_valence_band_eV": 0.92, "below_conduction_band_eV": 1.37}, {"charges": "+2/+1", "above_valence_band_eV": 1.34, "below_conduction_band_eV": 0.94}, {"charges": "+1/0", "above_valence_band_eV": 2.22, "below_conduction_band_eV": 0.07, "kind": "shallow donor"}]}, "ground_state": {"method": "r²SCAN", "program": "our DFT code", "energy_above_hull_meV_per_atom": 4, "magnetic_order": "none"}, "notes_on_the_results": {"notes": ["VASP then ran HSE06 on three of the defect's structures and on the perfect cell, with the atoms held. Those are the states that were stable in r²SCAN or might become so, and the hybrid hasn't tested any other charge. The valence-band top is the perfect cell's highest level, moved by r²SCAN's step from its k-point to the true top, and the gap of 2.3 eV is HSE06's by our DFT code.", "As the Fermi level rises through the gap, the defect's charge goes from +3 to +2, then +1, then 0. (+3/+2) lies 0.92 eV above the valence-band top and 1.37 eV below the conduction-band bottom. (+2/+1) lies 1.34 eV above the valence-band top and 0.94 eV below the conduction-band bottom. (+1/0) is shallow: no supercell had that charge, and a hydrogen-like model with a calculated band mass of 0.53 free-electron masses binds it by roughly 0.065 eV. No negative state was found to be stable in the gap.", "Counting from the valence-band top, the study from r²SCAN's energies, in the same gap, has (+3/+2) at 0.89 eV; (+2/+1) at 1.32 eV; (+1/0) shallow, about 0.065 eV from the conduction-band bottom by a hydrogen-like model.", "At a charge of +3, it has 4 P at 2.35 Å. At a charge of +2, with one unpaired electron and 30% of the atoms' spin on one Al, it has 4 P at 2.38 Å, 4 Al at 2.85 Å and 2 Ga at 2.87 Å. At a charge of +1, it has 4 P at 2.40 Å, 4 Al at 2.80 to 2.86 Å and 2 Ga at 2.85 to 2.89 Å.", "No run was made at a charge of 0, so a deeper state there isn't ruled out. No run was made at a negative charge, since the search stops where PBEsol shows no level of the defect's own for more electrons, so such a state isn't ruled out.", "Another form of this crystal is 1 meV per atom lower, so this one may be unstable to a distortion that this supercell can't hold."]}, "run_times": {"this_property": ["Our DFT code, r²SCAN single point (4 atoms, 108 k-points): 3 s on 4 vCPUs (AMD EPYC 9R45).", "Our DFT code, HSE06 single point with band energies (4 atoms, 108 k-points, bands at 1 k-point): 12 s on 16 vCPUs (Intel Xeon).", "Our DFT code, r²SCAN single point with band energies (4 atoms, 216 k-points, bands at 4 k-points): 5 s on 4 vCPUs (Intel Xeon 6975P-C).", "Our DFT code, r²SCAN DFPT Γ-point phonons, permittivity and Born charges with their ground state (4 atoms, 245 k-points, 700-point k-mesh for the density and further k-points of its own for the field's response): 22 s on 4 vCPUs (Intel Xeon 6975P-C).", "pydefect, finite-size charge corrections, 13 runs: 1 to 3 s each on 4 vCPUs, summing to 28 s.", "Its runs, timed or not, include those on the perfect crystal, and the semilocal search for the defect's structures."]}}